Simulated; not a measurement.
{"formula": "BeZnGe2As4", "space_group": "I-4", "property": "surface energy and band edges", "of": {"face": "(1 1 0)", "terminations": ["BeGeAs2, with As at 1.85 Å beneath it as cut", "As, with ZnGe at 0.11 Å beneath it as cut"]}, "method": {"name": "r²SCAN on a slab, with HSE06 for the band edges that are marked so", "program": "dft", "known_error": "In our tests on ten faces, ionisation energies were on average 0.4 eV off in HSE06 and 0.8 in r²SCAN, and up to 1.1 and 1.7 too low (MgO), and seven faces' affinities 0.3 and 0.4 eV off on average, and up to 0.9 and 1.2; the surface energy is untested."}, "notes": ["The band edges are the crystal's own, and leave out the face's states in the gap, which either side may hold.", "The cut breaks 4.6 Ge–As (2.43 to 2.45 Å), 2.3 Be–As (2.28 Å) and 2.3 Zn–As (2.43 Å) bonds per nm², for the two new faces together.", "The slab's two sides differ, so its energy and stress are their means, and any pair of numbers is in the order of the terminations.", "The slab is bare and stoichiometric. A learned potential (PET-OMat) chose its cut and starting positions, from which r²SCAN relaxed it, with its middle held. A reconstruction may have been missed."], "structure": {"cell": {"a": 5.53, "c": 11.049}, "sites": [["Be", "2a", 0, 0, 0], ["Zn", "2c", 0, 0.5, 0.25], ["Ge", "2b", 0, 0, 0.5], ["Ge", "2d", 0, 0.5, 0.75], ["As", "8g", 0.2363, 0.2369, 0.12]], "relaxed_in": "r²SCAN", "starting_structure": "a calculated one from the Open Quantum Materials Database", "slab": {"atoms": 40, "thickness_A": 19.6, "surface_cell": {"a": 6.77, "b": 6.77, "gamma": 109.4}}}, "values": {"mean_surface_energy_J_per_m2": 0.8, "ionisation_energy_eV": [5.18, 5.07], "electron_affinity_eV": [4.26, 4.16], "ionisation_energy_hse06_eV": [5.36, 5.24], "electron_affinity_hse06_eV": [4.06, 3.94], "empty_surface_states_below_conduction_bottom_eV": 0.49, "mean_tensile_surface_stress_averaged_over_directions_N_per_m": 0.7, "outer_atoms_move_out_from_slab_middle_A": [{"As": {"least": 0.13, "greatest": 0.38}, "Be": -0.46, "Ge": -0.43}, {"As": 0.05}]}, "ground_state": {"method": "r²SCAN", "program": "dft", "energy_above_hull_meV_per_atom": 9, "magnetic_order": "none"}, "notes_on_the_results": {"notes": ["The remaining notes are on the crystal's structure and ground state.", "At its size, the gap in r²SCAN is typically 20 to 40% too narrow, by our tests, and can be under half the real one."]}, "run_times": {"this_property": ["The learned potential PET-OMat, first guess at the structure, which DFT may not use (8 atoms): 6 s on 4 vCPUs (AMD EPYC).", "The learned potential PET-OMat, screening and relaxations of candidate slabs, 4 runs (at most 128 atoms): from 51 s (1 face) to 5.9 min (14 faces) on 16 vCPUs (AMD EPYC), summing to 8.8 min.", "r²SCAN single point, 28 runs: from 18 s (16 atoms, 126 k-points) to 6.5 min (80 atoms, 48 k-points, cell with vacuum) on 16 vCPUs (AMD EPYC), summing to 41 min.", "r²SCAN single point, 7 runs: from 13 s (8 atoms, 63 k-points) to 33 s (24 atoms, 9 k-points, cell with vacuum) on 4 vCPUs (AMD EPYC), summing to 2.3 min.", "r²SCAN relaxation in a fixed cell, 9 runs (cell with vacuum): from 25 s (24 atoms, 9 k-points, 6 steps) to 8.7 min (80 atoms, 24 k-points, 8 steps) on 16 vCPUs (AMD EPYC), summing to 19 min.", "r²SCAN single point with band energies, 3 runs (cell with vacuum): from 2.2 min (40 atoms, 25 k-points, bands at 20 k-points) to 3.4 min (64 atoms, 18 k-points, bands at 22 k-points) on 16 vCPUs (AMD EPYC), summing to 8.6 min.", "r²SCAN single point with band energies, 2 runs (8 atoms, bands at 1 k-point): 8 s (4×4×4 k-mesh) and 9 s (5×5×5 k-mesh) on 4 vCPUs (AMD EPYC).", "HSE06 single point with band energies (8 atoms, 5×5×5 k-mesh, bands at 3 k-points): 41 s on 16 vCPUs (AMD EPYC).", "HSE06 single point, 4 runs (cell with vacuum): from 9.8 min (24 atoms, 9 k-points) to 44 min (48 atoms, 6 k-points) on 16 vCPUs (AMD EPYC), summing to 2.1 h.", "Together these used 55 vCPU-hours.", "These runs were for 6 cuts of its faces together."]}}